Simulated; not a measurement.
{"formula": "SiAsTe3", "space_group": "R-3", "property": "electronic permittivity and Born charges", "method": {"name": "HSE06 perturbation theory, with the ions held, on the structure from r²SCAN+rVV10", "program": "dft", "known_error": "In our tests of HSE06 on 19 crystals without moments, the electronic permittivity was typically 2% from the measured one, and at worst 35% too low."}, "notes": ["The structure's stability wasn't tested in HSE06.", "The values leave out spin–orbit coupling.", "The remaining notes are on the crystal's structure and ground state.", "Without spin–orbit coupling, a narrow gap in r²SCAN+rVV10 of a compound of Sb, Te, Hg or Tl can be too wide as well as too narrow.", "With spin–orbit coupling a gap in r²SCAN+rVV10 is usually too narrow, so it needn't be nearer the real one than the gap without."], "caution": "Some of these results are doubtful; see the notes after them.", "structure": {"cell": {"a": 6.964, "c": 21.239}, "sites": [["Si", "6c", 0, 0, 0.0537], ["As", "6c", 0, 0, 0.3317], ["Te", "18f", 0.0026, 0.3488, 0.9128]], "relaxed_in": "r²SCAN+rVV10", "starting_structure": "a guess, made by putting other elements into another crystal's structure, and relaxing or resizing it with learned potentials"}, "values": {"electronic_permittivity": null, "refractive_index": null, "principal_refractive_indices": null, "birefringence": null, "reflectance_below_the_gap": null, "electronic_polarisability_Å3_per_formula_unit": null, "electronic_permittivity_tensor": null, "born_charges_e": null}, "ground_state": {"method": "r²SCAN+rVV10", "program": "dft", "energy_above_hull_meV_per_atom": 2, "magnetic_order": "none"}, "notes_on_the_results": {"notes": ["The numbers that follow are only as calculated, and are too unsure to count as results. The response to a field didn't converge with the k-points of our usual mesh, and no finer one was run.", "Electronic permittivity ε∞, with the ions held: 18.30 in the plane of a and b and 8.67 along c, with a mean of 15.09. Well below the gap and above the vibrations, the mean gives a refractive index of 3.885, and the birefringence is 1.334, with the lower index for a field along c.", "Born charges in e, as means over directions: Si +1.77 (principal values −0.42, +2.87 and +2.87), As +5.95 (principal values +2.38, +7.74 and +7.74), Te −2.58 (principal values −3.78, −3.69 and −0.26).", "Where the gap without exact exchange is narrow or closed, as it is here, HSE06's electronic permittivity can be far off."]}, "run_times": {"this_property": ["HSE06 single point (10 atoms, 25 k-points): 40 s on 16 vCPUs (Intel Xeon).", "HSE06 DFPT permittivity and Born charges with their ground state (10 atoms, 25 k-points): 14 min on 16 vCPUs (AMD EPYC).", "Together these used 3.8 vCPU-hours."]}}